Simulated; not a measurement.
{"formula": "LaAgNb2O7", "space_group": "I-4m2", "property": "infrared spectrum", "method": {"name": "r²SCAN, from the harmonic vibrations at Γ and the Born charges", "program": "dft", "known_error": "In our tests of r²SCAN on 200 measured infrared and Raman lines of 41 crystals, half of the frequencies were within 1.6% and nine in ten within 7%, soft ones worst, but no intensity was compared with a measurement."}, "notes": ["By symmetry, the optical modes are 4A1, seen in Raman spectra alone; and 6B2 + 10E, seen in both Raman and infrared spectra.", "Only a few kinds of bond are examined in naming a mode's motion, so it may also stretch others.", "The lines are at their harmonic, transverse frequencies. Stability away from Γ wasn't calculated. Intensities are areas, averaged over directions and for a mole of the formula as it's written. A relative one has the largest as 100, and is null where symmetry forbids the line. Brackets give the direction of the field that is absorbed. Only the main shares of the kinetic energy are given.", "The remaining notes are on the crystal's structure and ground state.", "r²SCAN puts Cu's and Ag's filled d levels too high, so such a compound's gap is typically 0.8 to 1.5 eV too narrow, and can close."], "caution": "Some of these results are doubtful; see the notes after them.", "structure": {"cell": {"a": 3.888, "c": 21.438}, "sites": [["Ag", "2a", 0, 0, 0], ["La", "2c", 0, 0.5, 0.25], ["Nb", "4f", 0, 0.5, 0.6441], ["O", "2d", 0, 0.5, 0.75], ["O", "4e", 0, 0, 0.1633], ["O", "4e", 0, 0, 0.3354], ["O", "4f", 0, 0.5, 0.5609]], "relaxed_in": "r²SCAN", "starting_structure": "a calculated one from the Materials Project"}, "values": {"infrared_active_lines": 16, "strongest_line_cm-1": 155, "its_intensity_km_per_mol": 4772, "total_intensity_km_per_mol": 15961, "highest_polar_longitudinal_frequency_cm-1": 889, "lines": [{"frequency_cm-1": 43, "symmetry": "E (⊥ c)", "relative_intensity": 2, "raman_active": true, "kinetic_energy": "Ag 67%, La 25%"}, {"frequency_cm-1": 68, "symmetry": "E (⊥ c)", "relative_intensity": 29, "raman_active": true, "kinetic_energy": "La 44%, O 32%, Nb 17%"}, {"frequency_cm-1": 92, "symmetry": "B2 (∥ c)", "relative_intensity": 2, "raman_active": true, "kinetic_energy": "Ag 78%"}, {"frequency_cm-1": 104, "symmetry": "E (⊥ c)", "relative_intensity": 0, "raman_active": true, "kinetic_energy": "Nb 85%"}, {"frequency_cm-1": 153, "symmetry": "A1", "relative_intensity": null, "raman_active": true, "kinetic_energy": "Nb 73%, O 27%"}, {"frequency_cm-1": 155, "symmetry": "E (⊥ c)", "relative_intensity": 100, "raman_active": true, "kinetic_energy": "O 65%, Nb 33%"}, {"frequency_cm-1": 174, "symmetry": "E (⊥ c)", "relative_intensity": 2, "raman_active": true, "kinetic_energy": "O 90%"}, {"frequency_cm-1": 182, "symmetry": "B2 (∥ c)", "relative_intensity": 0, "raman_active": true, "kinetic_energy": "La 59%, Nb 31%"}, {"frequency_cm-1": 186, "symmetry": "E (⊥ c)", "relative_intensity": 8, "raman_active": true, "kinetic_energy": "O 91%"}, {"frequency_cm-1": 241, "symmetry": "E (⊥ c)", "relative_intensity": 18, "raman_active": true, "kinetic_energy": "O 93%"}, {"frequency_cm-1": 268, "symmetry": "E (⊥ c)", "relative_intensity": 0, "raman_active": true, "kinetic_energy": "O 96%"}, {"frequency_cm-1": 276, "symmetry": "A1", "relative_intensity": null, "raman_active": true, "kinetic_energy": "O 100%"}, {"frequency_cm-1": 304, "symmetry": "B2 (∥ c)", "relative_intensity": 0, "raman_active": true, "kinetic_energy": "O 100%"}, {"frequency_cm-1": 401, "symmetry": "B2 (∥ c)", "relative_intensity": 35, "raman_active": true, "kinetic_energy": "O 74%, Nb 21%"}, {"frequency_cm-1": 466, "symmetry": "A1", "relative_intensity": null, "raman_active": true, "kinetic_energy": "O 88%"}, {"frequency_cm-1": 504, "symmetry": "B2 (∥ c)", "relative_intensity": 13, "raman_active": true, "kinetic_energy": "O 99%"}, {"frequency_cm-1": 591, "symmetry": "E (⊥ c)", "relative_intensity": 1, "raman_active": true, "kinetic_energy": "O 98%", "motion": "stretches Nb–O"}, {"frequency_cm-1": 605, "symmetry": "E (⊥ c)", "relative_intensity": 92, "raman_active": true, "kinetic_energy": "O 98%", "motion": "stretches Nb–O"}, {"frequency_cm-1": 817, "symmetry": "B2 (∥ c)", "relative_intensity": 29, "raman_active": true, "kinetic_energy": "O 89%", "motion": "stretches Nb–O"}, {"frequency_cm-1": 899, "symmetry": "A1", "relative_intensity": null, "raman_active": true, "kinetic_energy": "O 85%, Nb 15%", "motion": "stretches Nb–O"}]}, "ground_state": {"method": "r²SCAN", "program": "dft", "energy_above_hull_meV_per_atom": 54, "magnetic_order": "none"}, "notes_on_the_results": {"notes": ["The second strongest line, at 605 cm⁻¹, is 92% as strong as the strongest, so a small error could make them change places.", "The Born charges, as means over directions and each element's atoms, are 1.31 for Ag, 4.21 for La, 6.74 for Nb and −2.71 for O. A line's dipole needn't follow from the mean Born charges, since their principal values run from −5.63 to −0.83 for O."]}, "run_times": {"this_property": ["r²SCAN DFPT Γ-point phonons, permittivity and Born charges with their ground state (11 atoms, 100 k-points, further k-points of its own for the field's response): 2.6 min on 4 vCPUs (Intel Xeon Platinum 8488C).", "r²SCAN DFPT Γ-point phonons with their ground state (11 atoms, 400 k-points): 5 s on one H100 GPU.", "Together these used 10 vCPU-minutes and 5 s of an H100."]}}